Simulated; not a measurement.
{"formula": "IrF3", "space_group": "C2/m", "property": "band gap", "method": {"name": "HSE06, without phonons or spin–orbit coupling, but for the values that name the coupling", "program": "dft", "known_error": "We have no test on such crystals, and in our tests on nine compounds of Pd, Pt or Ir without moments, none an oxide, fluoride or chloride, HSE06 missed the measured gap by 0.3 eV on average, either way."}, "notes": ["If this gap lies between the filled and the empty d levels of Ir, excitations within that shell can absorb light far below it.", "HSE06's band edges were sought on its k-mesh, at points where the ground state's bands lie at or near their edges, and where its own levels pointed to a narrower gap. So a place that symmetry doesn't fix is usually taken from those bands, and is only rough.", "The change that spin–orbit coupling makes to the gap is from HSE06 made self-consistent with it.", "Coordinates of k are in the reciprocal axes of the conventional cell."], "values": {"band_gap_eV": 3.71, "gap_type": "indirect", "valence_top_at": "near k = (0, 0.33, 0)", "conduction_bottom_at": "near k = (0.71, 0, −0.31)", "least_direct_gap_eV": 3.96, "least_direct_gap_at": "near k = (0.54, 0, −0.19)", "band_gap_with_spin_orbit_eV": 3.67, "least_direct_gap_with_spin_orbit_eV": 3.84}, "structure": {"cell": {"a": 5.395, "b": 9.335, "c": 4.595, "beta": 113.08}, "sites": [["Ir", "4g", 0, 0.1665, 0], ["F", "4i", 0.2299, 0, 0.2341], ["F", "8j", 0.2483, 0.1736, 0.7664]], "relaxed_in": "r²SCAN+rVV10", "starting_structure": "a calculated one from the Open Quantum Materials Database"}, "ground_state": {"method": "r²SCAN+rVV10", "program": "dft", "energy_above_hull_meV_per_atom": 102, "band_gap_eV": 2.07, "band_gap_with_spin_orbit_eV": 2.0, "magnetic_order": "none"}, "notes_on_the_results": {"notes": ["The remaining notes are on the crystal's structure and ground state.", "The crystal lies 102 meV per atom above another structure of this formula, a measured one (COD 2310601) in space group R-3c."]}, "run_times": {"this_property": ["HSE06 single point with band energies, 2 runs (8 atoms): 5 s (36 k-points, bands at 3 k-points) and 16 s (105 k-points, bands at 8 k-points) on 16 vCPUs.", "HSE06+SOC single point with band energies (8 atoms, 36 k-points, bands at 3 k-points): 24 s on 16 vCPUs (AMD EPYC).", "Together these used 12 vCPU-minutes."]}}